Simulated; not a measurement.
{"formula": "CsAs3O8", "space_group": "C2/c", "property": "lattice thermal conductivity", "of": {"temperature_K": 300}, "method": {"name": "the phonons' Boltzmann equation with three-phonon, four-phonon and isotope scattering, and wave-like tunnelling between branches, on forces from r²SCAN", "program": "The DFT code, phono3py 4.13 and FourPhonon 1.3, with our own scripts for the force constants", "known_error": "In our test of r²SCAN near 300 K on 44 crystals that are bonded in three dimensions, it lay typically 13% above single crystals' measured values and 50% above polycrystals', and one in ten was off by a factor of 2."}, "notes": ["The conductivity is a mean over directions, for the perfect lattice as it is at 0 K, whether or not that survives to this temperature.", "The force constants were fitted to the forces in 70 randomly displaced supercells, with Born charges found by perturbation theory with r²SCAN.", "The strongest bonds set the cubic forces' share, which says little of a loosely held atom.", "The carriers' medians are weighted by the heat that each mode carries, and that of the free path needn't be the product of the other two. These medians follow whichever modes still carry the heat, so more scattering can raise them.", "Branches are counted from the lowest at each wavevector.", "The phonons' mesh has 210 wavevectors, and a listed mode's share of the heat is that of all its equivalent wavevectors together. The modes nearest Γ also stand for the longer waves that the mesh misses, so their shares, and those of the lowest frequencies, depend on the mesh.", "Tunnelling between branches is in the conductivity, and is left out of the shares of the heat and of the medians.", "An element's sites are numbered in the order in which the structure lists them.", "Wavevectors q are in the reciprocal axes of the conventional cell.", "The remaining notes are on the crystal's structure and ground state.", "The gap in r²SCAN is typically 20 to 30% too narrow, by our tests."], "values": {"conductivity_W_per_m_K": 2.8, "conductivity_by_axis_W_per_m_K": {"a": 2.6, "b": 2.3, "c": 3.5}, "isotopically_pure_conductivity_W_per_m_K": 2.8, "conductivity_in_100_nm_grains_W_per_m_K": 2.3, "conductivity_by_axis_within_one_100_nm_grain_W_per_m_K": {"a": 2.0, "b": 1.9, "c": 3.0}, "frequency_below_which_heat_is_carried_in_100_nm_grains_cm-1": {"50%": 99, "90%": 354}, "percent_of_heat_by_the_lowest_three_branches_in_100_nm_grains": 28, "lattice_thermal_diffusivity_mm2_per_s": 1.4, "isochoric_heat_capacity_MJ_per_m3_K": 1.98, "heat_carriers": {"median_free_path_nm": 8.0, "median_speed_km_per_s": 2.1, "median_lifetime_ps": 5.4, "percent_of_heat_capacity_that_carries_half_the_heat": 3.8}, "frequency_below_which_heat_is_carried_cm-1": {"50%": 70, "90%": 316}, "percent_of_heat_by_frequency_cm-1": {"0 to 50": 41, "50 to 100": 18, "100 to 150": 15, "150 to 200": 7, "200 to 250": 5, "250 to 300": 4, "300 to 350": 2, "350 to 400": 3, "400 to 450": 1, "over 450": 4}, "percent_of_heat_by_branch": {"1": 17, "2": 14, "3": 9, "4": 1, "5": 4, "6": 3, "7 to 72": 53}, "modes_that_carry_the_most_heat": [{"branch": 3, "at": "q = (1/5, 0, 0)", "equivalent_wavevectors": 2, "frequency_cm-1": 34, "speed_km_per_s": 3.7, "lifetime_ps": 28, "percent_of_heat": 3.0}, {"branch": 1, "at": "q = (1/5, 0, 0)", "equivalent_wavevectors": 2, "frequency_cm-1": 22, "speed_km_per_s": 3.1, "lifetime_ps": 40, "percent_of_heat": 3.0}, {"branch": 2, "at": "q = (0, 1/3, 0)", "equivalent_wavevectors": 2, "frequency_cm-1": 29, "speed_km_per_s": 2.8, "lifetime_ps": 35, "percent_of_heat": 2.7}, {"branch": 3, "at": "q = (1/5, 0, −1/7)", "equivalent_wavevectors": 2, "frequency_cm-1": 41, "speed_km_per_s": 3.8, "lifetime_ps": 19, "percent_of_heat": 2.2}, {"branch": 2, "at": "q = (0, 1/3, 1/7)", "equivalent_wavevectors": 4, "frequency_cm-1": 34, "speed_km_per_s": 2.4, "lifetime_ps": 24, "percent_of_heat": 2.1}, {"branch": 2, "at": "q = (0, 0, 1/7)", "equivalent_wavevectors": 2, "frequency_cm-1": 20, "speed_km_per_s": 2.9, "lifetime_ps": 38, "percent_of_heat": 1.9}, {"branch": 2, "at": "q = (1/5, 0, 0)", "equivalent_wavevectors": 2, "frequency_cm-1": 26, "speed_km_per_s": 2.8, "lifetime_ps": 29, "percent_of_heat": 1.7}, {"branch": 1, "at": "q = (1/5, 1/3, 0)", "equivalent_wavevectors": 4, "frequency_cm-1": 25, "speed_km_per_s": 2.3, "lifetime_ps": 22, "percent_of_heat": 1.6}], "heat_capacity_weighted_anharmonic_linewidth_percent_of_frequency": 1.8, "cubic_forces_at_classical_thermal_displacements_percent_of_harmonic": 13, "four_phonon_percent_of_heat_carrying_phonons_scattering": 14, "tunnelling_percent_of_conductivity": 11}, "structure": {"cell": {"a": 8.566, "b": 11.747, "c": 7.625, "beta": 112.7}, "sites": [["Cs", "4e", 0, 0.0763, 0.25], ["As", "4e", 0, 0.4311, 0.25], ["As", "8f", 0.1222, 0.3267, 0.9284], ["O", "8f", 0.1038, 0.3244, 0.68], ["O", "8f", 0.1131, 0.3417, 0.1707], ["O", "8f", 0.1403, 0.4896, 0.9272], ["O", "8f", 0.1504, 0.1734, 0.9702]], "relaxed_in": "r²SCAN", "starting_structure": "a measured one from the Crystallography Open Database"}, "ground_state": {"method": "r²SCAN", "program": "dft", "energy_above_hull_meV_per_atom": 0, "magnetic_order": "none"}, "notes_on_the_results": {"notes": ["The conductivity would be 19% higher without four-phonon scattering, and 1% higher in the relaxation-time approximation.", "Our own correction for the longest sound waves, which phono3py's mesh samples poorly, gives 10% of the conductivity.", "The grains' walls are taken to scatter every phonon. The conductivity in grains includes 0.31 W/(m K) of tunnelling, which was calculated again with the walls' scattering added to the modes' widths. The values by axis within one grain include tunnelling.", "Tunnelling isn't calculated again for the mean values without four-phonon scattering and with one isotope of each element, but is held at 0.31 W/(m K).", "By the fitted force constants, the lowest optical mode at Γ is 44 cm⁻¹, with 99% of its kinetic energy on Cs; and the lowest mode of the waves that double the cell, at q = (1/2, 1/2, 1/2), is 32 cm⁻¹, with 49% of its kinetic energy on Cs, 29% on As (23% on As2) and 22% on O. Under 40 cm⁻¹ the fit can be off by tens of cm⁻¹, and can hide a weak instability. A mode can be low because its atoms are heavy, so these shares needn't show which atom is held most loosely.", "A separate calculation of its harmonic spectrum, by frozen waves, found no imaginary mode at its own wavevectors."]}, "run_times": {"this_property": ["Drawing of randomly displaced supercells: 3 s on 4 vCPUs (AMD EPYC).", "r²SCAN single point, 68 runs: from 7 s (72 atoms, 4 k-points) to 33 s (120 atoms, 2×2×2 k-mesh) on 16 vCPUs (AMD EPYC), summing to 14 min.", "r²SCAN single point, 6 runs: from 19 s (72 atoms, 2 k-points) to 27 s (120 atoms, 1 k-point) on 4 vCPUs (AMD EPYC), summing to 2.2 min.", "r²SCAN DFPT permittivity and Born charges with their ground state (24 atoms, 30 k-points, further k-points of its own for the field's response): 96 s on 4 vCPUs (Intel Xeon Platinum 8488C).", "phono3py and FourPhonon, phonon Boltzmann transport with three-phonon scattering and randomly sampled four-phonon processes, after a fit of force constants to given forces (24 atoms, 210 three-phonon q-points): 5.8 min on 16 vCPUs (AMD EPYC).", "Together these used 5.5 vCPU-hours."]}}